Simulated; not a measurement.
{"defect": "N in place of O", "place": "1.7 Å into the amorphous SiO₂ from interface 2, GaN(1-100) under SiO₂", "stack": "SiO₂ on GaN(1-100)", "series": ["N on the O site of amorphous SiO₂ in a stack of SiO₂ on GaN(1-100), by its depth at interface 2, GaN(1-100) under SiO₂"], "model": "The clean cell has 269 atoms and is 12.7 × 10.4 Å in the plane. It repeats 13 Å of GaN and 12 Å of amorphous SiO₂, with no vacuum. In the plane the GaN has r²SCAN's lattice constant (a = 3.184 Å). The film is one small, fully bonded network of about 2.2 g/cm³, which stands in for the glass. Each face has seven Ga–O and seven N–Si bonds to the film. The cell is one of 48 networks that were annealed by switching bonds under a model of springs, with four H atoms on chosen sorts of site. The learned potential PET-MAD relaxed the lowest, and r²SCAN chose among eight for a low energy, a clean gap, a small field in the channel and a usual density. The cell was aged until 47 anneals and pushes with PET-MAD proposed nothing that r²SCAN put 0.01 eV lower. r²SCAN then relaxed its atoms and its period. A real interface has many local structures, and this is only one.", "method": "Plane-wave PAW DFT in our DFT code, with waves that fade out about a cutoff of 510 eV and end at 561, the one k-point (¼, ¼, ¼) and 0.01 eV of Gaussian smearing. The meta-GGA r²SCAN and the screened hybrid HSE06 each relaxed all the atoms, at a fixed lattice. The learned potential PET-MAD, which knows no charge, relaxed 48 starts near this site and proposed 14 forms. Rough neutral single points, and then the relaxed states' orbitals, suggested which charges could be stable with the Fermi level between about -1.2 and 4.8 eV on HSE06's scale below. No charge past ±4 was tried, nor past ±2 in a cell that differs from the clean one only by an O atom or an added H. r²SCAN relaxed the likeliest forms, and some that were built by rule, with the charge +4, +3, +2, +1, 0 or −1. In each charge that it held, it also relaxed any new form among the lowest two that another learned potential found from those forms and 32 or more distortions. That search had two rounds, whose starts and forms are counted together, repeats included. The second had more and other distortions, and handed up to twice as many forms to r²SCAN. HSE06 relaxed the lowest of them and further starts, with the charge +1, 0 or −1. Each charge's lowest state was then solved again, in every functional, with a free spin and a search for lower electronic states. A charge counts only if it stays at the defect. Its periodic images are removed by this study's own solution of Komsa and Pasquarello's model, with a Gaussian charge and a fitted dipole between layers of calculated permittivity, lined up at the far atoms. As a check, HSE06 relaxed each state again in a cell of twice the area, without that search. A layer's band edges are calculated apart, in the same functional on a k-mesh, and lined up by the potential at its inner atoms. They are the bulk material's, and lack a thin layer's confinement, though a monolayer's are those of the lone sheet. A crystal's have r²SCAN's shift from spin–orbit coupling, which nothing else has, and a glass's lie in the tails of its bands. No energy has vibrations or temperature.", "known_errors": "Against 10 measured levels of dangling bonds at Si and SiC under SiO₂, HSE06 was 0.58 eV off on average (28% of the gap). That failed our check, as it did no better between like cases than predicting no change. On Si its +1/0 levels were on average 0.31 eV too low (28%), and its 0/−1 levels 0.13 eV too high (12%). On SiC those of a C adatom over a second-layer C, which may not be the measured centre, were 2.01 eV too high (62%). On the hollow site, which was tried afterwards, its +1/0 level was 0.43 eV too low (13%), and its 0/−1 level 0.92 eV too high (28%). Against 46 measured levels of main-group defects in bulk crystals, placed in the middle of such stacks' channels, HSE06 gave a value for 43, and was 0.13 eV off on average (7% of the gap). That missed our marks, but beat predicting no change between like cases. Against 24 measured levels of transition metals placed likewise, HSE06 was 0.18 eV off on average (13% of the gap). That passed our check. Against 9 measured levels in insulators, which are less surely assigned, HSE06 gave a value for 7, and was 0.54 eV off on average (8% of the insulator's calculated gap), mostly too low. That missed our marks, but beat predicting no change between like cases. Against 36 measured valence offsets at insulators, HSE06 was 0.73 eV off on average (36% of their size), mostly too low. That missed our marks, but beat predicting no change between like cases. HSE06's isotropic hyperfine couplings were a median of 22% from 9 measured ones. That missed our marks, but beat predicting no change between like cases. A 4×4 k-mesh moved r²SCAN's formation energies of seven defects by up to 0.03 eV (about 1%) in a stack on Si that is 12 Å wide, and a Si vacancy's by 0.18 eV (about 5%) in one of 11 Å. The search for forms had one round unless the method says two, and it can miss a lower one, above all in a glass. After one round, a harder search put some charge over 0.1 eV lower in r²SCAN in 18 of 70 random defects, by 0.55 eV on average (19% of those formation energies) and up to 1.3. After two, a third round did so in 8 of 50 others, by 0.47 eV on average (23% of those formation energies) and up to 1.0. A state with fewer than two unpaired electrons had our DFT code's light search for lower electronic states, and its standard one lowered none of 180 such states. In 139 defects, VASP's r²SCAN levels on the same structures differed by 0.02 eV on average (0.8% of the first layer's HSE06 gap).", "notes": ["The defect may have further levels in its own layer's wider gap, since a charge whose orbital lies in the bands of GaN can't be kept on it here."], "conventions": "Edges, levels and orbitals count from each functional's own valence edge of GaN, where that layer comes nearest to the defect. A formation energy has the Fermi level there, and exchanges atoms with N₂ molecules and O₂ molecules. Atoms keep their numbers in the clean stack. The near atoms' places count from the defect's centre, with z across the layers. Each is at its periodic image nearest that, so a bond may cross the cell's edge. An IAO charge is an atom's charge in our DFT code's intrinsic atomic orbitals. A distortion includes any shift of whole layers against each other, which so small a cell can exaggerate.", "the_site_in_the_clean_stack_in_HSE06": {"atoms": [{"atom": "O230", "bonds_angstrom": ["Si 1.599", "Si 1.636"], "bond_angles_degrees": [131.0], "iao_charge": -0.9}]}, "band_edges_eV": {"HSE06": {"GaN": {"valence": 0.0, "conduction": 3.21}, "amorphous SiO₂": {"valence": -1.22, "conduction": 6.25}}, "HISS": {"GaN": {"valence": 0.0, "conduction": 4.06}, "amorphous SiO₂": {"valence": -1.45, "conduction": 7.1}}, "TASK": {"GaN": {"valence": 0.0, "conduction": 3.11}, "amorphous SiO₂": {"valence": -1.03, "conduction": 7.46}}, "r²SCAN": {"GaN": {"valence": 0.0, "conduction": 2.36}, "amorphous SiO₂": {"valence": -0.94, "conduction": 5.43}}, "G₀W₀ from HSE06, in the bulk crystal, on HSE06's scale, with no like correction to the defect's levels": {"known_error": "G₀W₀'s edges aren't shown to be better than the hybrids'. It has no vertex terms or vibrations, its gap of Si is 1.41 eV, or 26% over the 1.12 measured at room temperature, and a start from r²SCAN made seven crystals' gaps 6 to 15% narrower.", "GaN": {"valence": -0.8, "conduction": 3.11}}}, "lowest held charges as the Fermi level rises through the gap of GaN": {"HSE06": ["+1", "0", "−1"], "HISS": ["+1", "0", "−1"], "TASK": ["0", "−1"], "r²SCAN": ["0", "−1"]}, "charge_transition_levels": [{"charges": "+1/0", "eV": {"HSE06": 0.62, "HISS": 0.8, "TASK": -0.05, "r²SCAN": -0.06}, "against GaN": {"in the gap": ["HSE06", "HISS"], "under the valence edge": ["TASK", "r²SCAN"]}, "in_HSE06": {"both_charges_can_be_the_lowest": true, "mass_weighted_distortion_angstrom_root_u": 5.2, "note": "The two charges differ in their bonds, so the distortion and any relaxation energy include that rebonding, which may have a barrier.", "from the edges of GaN, eV": {"over_valence": 0.62, "under_conduction": 2.59}, "from the edges of amorphous SiO₂, eV": {"over_valence": 1.83, "under_conduction": 5.64}, "eV in a cell of twice the area": 0.62}}, {"charges": "0/−1", "eV": {"HSE06": 2.36, "HISS": 2.82, "TASK": 1.93, "r²SCAN": 1.83}, "against GaN": {"in the gap": ["HSE06", "HISS", "TASK", "r²SCAN"]}, "in_HSE06": {"both_charges_can_be_the_lowest": true, "mass_weighted_distortion_angstrom_root_u": 2.1, "from the edges of GaN, eV": {"over_valence": 2.36, "under_conduction": 0.85}, "from the edges of amorphous SiO₂, eV": {"over_valence": 3.58, "under_conduction": 3.9}, "at the fixed atoms of charge 0": {"vertical_level_eV": 3.66, "relaxation_energy_eV": 1.3}, "at the fixed atoms of charge −1": {"vertical_level_eV": 1.16, "relaxation_energy_eV": 1.2}, "eV in a cell of twice the area": 2.34}}], "U = E(q+1) + E(q−1) − 2E(q), in eV, by q": {"0": {"HSE06": 1.74, "HISS": 2.02, "TASK": 1.97, "r²SCAN": 1.89}}, "charge_states": [{"charge": "+1", "formation_energy_eV": {"HSE06": 4.68, "HISS": 4.66, "r²SCAN": 5.26}, "in_HSE06": {"net_spin_moment_mu_B": 0, "atoms": [{"atom": "N270", "bonds_angstrom": {"O206": 1.6, "Si195": 1.681, "Si186": 1.775}, "bond_angles_degrees": [61.7, 121.9, 129.4], "iao_charge": -0.61}], "new_bonds_angstrom": {"Si186–N270": 1.77, "Si195–N270": 1.68, "O206–N270": 1.6}, "largest_move_of_a_host_atom_angstrom": {"within 5 Å": 0.41, "beyond": 0.13}, "localised_orbitals": [{"eV": 4.07, "spin": "both", "filling": 0.0, "share_on_the_near_atoms": 0.71, "largest_shares": {"N270": 0.3, "O206": 0.2, "Ga5": 0.09}}], "included_correction_for_periodic_images_eV": 0.13, "near_atoms_angstrom": {"N270": [0.07, 0.5, 0.15], "Si195": [1.47, -0.11, 0.86], "Si186": [-1.62, 0.37, 0.69], "O206": [1.09, 1.53, 0.81], "O238": [-2.13, -0.55, -0.49], "O233": [-0.43, -2.22, -1.41], "N11": [1.22, -0.7, 2.45], "O268": [2.84, -0.62, 0.21], "O223": [-2.14, 1.86, 0.79], "Si184": [-1.94, -2.14, -0.82], "N4": [-1.93, -0.51, 2.25], "Ga21": [-0.42, 0.02, 3.35], "O257": [-2.02, -3.01, 0.52], "O220": [0.85, -3.46, 0.9], "Ga5": [1.12, 2.61, 2.46], "Ga9": [1.17, -2.66, 2.51], "Si198": [0.37, -2.68, -2.75]}}, "change of HSE06's formation energy in a cell of twice the area, eV": -0.01, "higher_forms_without_the_electronic_search": {"HSE06": [{"eV_higher": 0.04, "net_spin_moment_mu_B": 0, "new_bonds_angstrom": {"N11–N270": 1.61, "Si186–N270": 1.79, "Si195–N270": 1.66}}], "r²SCAN": [{"eV_higher": 0.04, "net_spin_moment_mu_B": 0, "new_bonds_angstrom": {"N11–N270": 1.68, "Si186–N270": 1.79, "Si195–N270": 1.67}}, {"eV_higher": 0.11, "net_spin_moment_mu_B": 2, "new_bonds_angstrom": {"Si186–N270": 1.78, "Si195–N270": 1.72}}]}}, {"charge": "0", "formation_energy_eV": {"HSE06": 5.3, "HISS": 5.46, "r²SCAN": 5.2}, "in_HSE06": {"net_spin_moment_mu_B": 1, "atoms": [{"atom": "N270", "bonds_angstrom": {"Si195": 1.675, "Si186": 1.714}, "bond_angles_degrees": [127.2], "iao_charge": -0.78}], "new_bonds_angstrom": {"Si186–N270": 1.71, "Si195–N270": 1.68}, "largest_move_of_a_host_atom_angstrom": {"within 5 Å": 0.13, "beyond": 0.07}, "hirshfeld_spins": {"N270": 0.71}, "hyperfine_couplings_MHz": [{"atom": "N270", "isotope": "N-14", "isotropic": 25.9, "principal_values": [-13.6, -12.5, 103.8]}, {"atom": "O206", "isotope": "O-17", "isotropic": -29.3, "principal_values": [-62.7, -12.7, -12.3]}, {"atom": "Si195", "isotope": "Si-29", "isotropic": 36.1, "principal_values": [32.0, 37.6, 38.8]}, {"atom": "Si186", "isotope": "Si-29", "isotropic": 31.5, "principal_values": [30.3, 31.4, 32.8]}], "localised_orbitals": [{"eV": -0.18, "spin": "down", "filling": 1.0, "share_on_the_near_atoms": 0.46, "largest_shares": {"N270": 0.31, "H161": 0.09}}, {"eV": 3.1, "spin": "down", "filling": 0.0, "share_on_the_near_atoms": 0.97, "largest_shares": {"N270": 0.67}}], "included_correction_for_periodic_images_eV": 0.0, "near_atoms_angstrom": {"N270": [0.0, 0.0, 0.0], "Si195": [1.44, 0.14, 0.84], "Si186": [-1.59, 0.19, 0.62], "O206": [1.48, 1.74, 0.93], "O238": [-2.38, -0.68, -0.45], "O223": [-1.96, 1.74, 0.75], "O233": [-0.57, -2.3, -1.44], "N11": [1.25, -0.61, 2.45], "O268": [2.84, -0.46, 0.26], "N4": [-1.91, -0.57, 2.25], "Si184": [-2.07, -2.24, -0.81], "Ga21": [-0.38, 0.03, 3.32], "O220": [0.85, -3.43, 0.9], "Ga9": [1.18, -2.57, 2.46], "O257": [-2.07, -3.12, 0.54], "Ga5": [1.22, 2.63, 2.47], "Si198": [0.29, -2.7, -2.74]}}, "change of HSE06's formation energy in a cell of twice the area, eV": 0.0, "higher_forms_without_the_electronic_search": {"r²SCAN": [{"eV_higher": 0.14, "net_spin_moment_mu_B": 1, "new_bonds_angstrom": {"Si186–N270": 1.71, "Si195–N270": 1.67}}]}}, {"charge": "−1", "formation_energy_eV": {"HSE06": 7.66, "HISS": 8.28, "r²SCAN": 7.02}, "in_HSE06": {"net_spin_moment_mu_B": 0, "atoms": [{"atom": "N270", "bonds_angstrom": {"Si195": 1.601, "Si186": 1.621}, "bond_angles_degrees": [127.9], "iao_charge": -1.19}], "new_bonds_angstrom": {"Si186–N270": 1.62, "Si195–N270": 1.6}, "largest_move_of_a_host_atom_angstrom": {"within 5 Å": 0.14, "beyond": 0.03}, "localised_orbitals": [{"eV": 1.64, "spin": "both", "filling": 1.0, "share_on_the_near_atoms": 0.95, "largest_shares": {"N270": 0.63}}, {"eV": 1.82, "spin": "both", "filling": 1.0, "share_on_the_near_atoms": 0.95, "largest_shares": {"N270": 0.69}}], "included_correction_for_periodic_images_eV": 0.15, "near_atoms_angstrom": {"N270": [-0.01, -0.3, 0.17], "Si195": [1.38, 0.15, 0.83], "Si186": [-1.51, 0.14, 0.59], "O206": [1.58, 1.75, 0.95], "O238": [-2.44, -0.66, -0.46], "O223": [-1.97, 1.69, 0.74], "O268": [2.83, -0.45, 0.3], "N11": [1.28, -0.6, 2.52], "O233": [-0.64, -2.41, -1.5], "N4": [-1.95, -0.58, 2.29], "Si184": [-2.08, -2.21, -0.8], "Ga21": [-0.39, 0.02, 3.3], "O220": [0.84, -3.45, 0.9], "Ga9": [1.17, -2.53, 2.43], "Ga5": [1.22, 2.61, 2.46], "O257": [-2.11, -3.11, 0.55], "Si198": [0.27, -2.73, -2.76]}}, "change of HSE06's formation energy in a cell of twice the area, eV": -0.02}], "to_add_to_HSE06's_formation_energies_eV": {"with N from GaN that is in equilibrium with the element Ga": 1.12, "with O from amorphous SiO₂ that is in equilibrium with the element Si": -4.29}, "charges_tried_and_not_held": {"r²SCAN": {"+4": "a hole lay in the stack's own filled states, wholly or in part", "+3": "a hole lay in the stack's own filled states, wholly or in part", "+2": "the charge or a change of bonds went elsewhere in the stack"}}, "agreement_of_the_functionals": {"formation_energies_of_one_sign": "3 of 3"}, "run_times": ["r²SCAN relaxation in our DFT code (269 atoms): 61 s on 16 vCPUs (AMD EPYC).", "search of the defect's forms with the learned potential PET-MAD, 2 runs (269 atoms): 153 to 190 s each on 16 vCPUs (Intel Xeon).", "r²SCAN single point with a search for lower states in our DFT code (269 atoms): 144 s on 16 vCPUs (AMD EPYC).", "r²SCAN rough single points on the proposed forms in our DFT code, 2 runs (269 atoms): 151 to 201 s each on 16 vCPUs (AMD EPYC 9755).", "r²SCAN relaxation in our DFT code, 21 runs (269 atoms): 11 to 46 s each on one H100.", "relaxations with a learned potential, and not DFT, 6 runs (269 atoms): 7 to 14 s each on one shared H100.", "r²SCAN single point with a search for lower states in our DFT code, 3 runs (269 atoms): 13 to 16 s each on one H100.", "HSE06 relaxation in our DFT code (269 atoms): 459 s on 16 vCPUs (AMD EPYC).", "HSE06 single point with a search for lower states in our DFT code (269 atoms): 43 s on one H200.", "HSE06 relaxation in our DFT code, 7 runs (269 to 538 atoms): 17 to 78 s each on one H100.", "HSE06 single point with a search for lower states in our DFT code, 5 runs (269 atoms): 42 to 89 s each on one H100.", "HISS single point with a search for lower states in our DFT code, 3 runs (269 atoms): 57 to 72 s each on one H100.", "HISS single point with a search for lower states in our DFT code (269 atoms): 66 s on one H200.", "TASK single point with a search for lower states in our DFT code, 3 runs (269 atoms): 13 to 17 s each on one H100.", "TASK single point with a search for lower states in our DFT code (269 atoms): 142 s on 16 vCPUs (AMD EPYC).", "HSE06 relaxation in our DFT code (538 atoms): 42 s on one H200."]}